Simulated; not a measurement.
{"material": "Zn(0001) on YTaO₄(−111) (M′-fergusonite structure)", "family": "metal films on oxides and halides", "design": {"metal": "Zn(0001)", "substrate": "YTaO4(-111)"}, "interface": "Zn(0001) on YTaO₄(−111) (M′-fergusonite structure)", "metal_structure": "hcp", "model": "A clean film on a clean face, at 0 K. It is strained to a common cell with at least six of its atoms to a layer, and never to a smaller one or a multiple of that, even where the two lattices match, so it usually meets the face at many different sites. The work of adhesion is the work to part them, or twice the metal's surface energy if that is less. The contact angle follows from it by the Young–Dupré equation.", "method": "r²SCAN+rVV10 with PAW at 450 eV, in the DFT code. The learned potential PET-MAD searched for the face's reconstruction and the film's placing, and DFT relaxed the lowest that it found, with the ceramic's lower half held and the film's outer layers rigid. There is no dipole correction. Each material's crystal and surface energy, and an insulator's band edges, were calculated once beforehand, and aren't among this design's timed runs.", "check_against_measurements": {"summary": "The work of adhesion was compared with published wetting, mostly read at second hand (Harding 1970, Ogino 1973, Li 1992, Gladkikh 2015, and others). Nearly all is of liquid drops, whose works were divided by 0.78, the median ratio of the liquids' measured tensions to the calculated surface energies. On 46 pairs, changes were 0.73 J/m² off, against 0.84 for predicting none, but changes of substrate alone were no better than predicting none, and Fe, Co and Ni on silica came out about 1 J/m² too low. So the least change is supported only for a change of metal. A single contact angle, fitted to all pairs, does better, at 0.60. Pairs that reacted in the laboratory were left out, though some are allowed here, such as Ti on MgO. The angle was not scored, and the height and the barrier are unchecked. Three pairs that were found later, on Y₂O₃ and BaTiO₃, were missed by 0.4 to 0.6 J/m², and leave those figures nearly as they are. Only 16 of the listed crystals were compared, so the rest are unchecked, as are films of Sb, Bi and compounds.", "properties": {"work of adhesion": {"bar": "missed, with an error in a change of 0.73 J/m² where at most 0.45 was allowed, and 73% of signs right where 80% were needed", "least_change_taken_as_resolved": "0.8 J/m²"}}, "failed": {"a work of adhesion's change between two substrates": "an error in a change of 0.68 J/m², against a bar of 0.45 and 0.60 for predicting no change"}}, "warnings": ["There is no Hubbard U, and no spin unless the metal is a magnet, so electrons that pass to the oxide's cations are poorly described."], "work_of_adhesion_J_per_m2": 0.47, "work_to_part_J_per_m2": 0.47, "work_to_part_before_sides_relax_J_per_m2": 0.55, "work_to_part_by_PET_MAD_J_per_m2": 0.25, "given_back_as_sides_relax_J_per_m2": {"film": 0.05, "ceramic": 0.04}, "contact_angle_degrees": 101, "metal_surface_energy_J_per_m2": 0.58, "ceramic_surface_energy_mean_of_both_faces_J_per_m2": 1.17, "first_layer_above_highest_ceramic_atom_angstrom": 2.44, "first_layer_to_nearest_ceramic_atom": {"Zn–O": {"least_angstrom": 2.11, "mean_angstrom": 3.13, "film_atoms": 23, "film_atoms_near_the_least": 3, "near_means_within_angstrom": 0.35}, "Zn–Ta": {"least_angstrom": 3.59, "mean_angstrom": 4.18, "film_atoms": 23, "film_atoms_near_the_least": 9, "near_means_within_angstrom": 0.35}, "Zn–Y": {"least_angstrom": 3.57, "mean_angstrom": 4.11, "film_atoms": 23, "film_atoms_near_the_least": 11, "near_means_within_angstrom": 0.35}}, "in_the_top_angstrom_of_a_cell_of_the_bare_face": "4 O", "area_angstrom2": 138.6, "film_principal_strains": [0.0488, -0.0316], "angle_as_laid_between_film_shortest_in_plane_bond_and_face_shortest_repeat_degrees": 18.9, "k_mesh": [4, 2, 1], "electron_barrier_with_HSE06_edges_eV": 1.59, "ceramic_HSE06_gap_on_its_mesh_eV": 5.75, "barrier_range_over_the_middle_atoms_eV": 0.3, "barrier_definition": "The bulk's HSE06 conduction edge, lined up on the electrostatic potential at the slab's middle atoms, less the slab's r²SCAN+rVV10 Fermi level. The range is the span of those atoms' line-ups. That span is between single sites of a thin, relaxed slab, and isn't the mean's error. In 173 test designs the innermost atoms alone moved the mean by at most about 0.25 eV.", "bulk_HSE06_and_r2SCAN_edges_seconds_on_16_CPUs": 59, "crystals": ["YTaO₄ is indexed in P2/c, with a = 5.103 Å, b = 5.430 Å, c = 5.291 Å, β = 96.4°, as DFT relaxed it. It started from the Crystallography Open Database's entry 1535553, which PET-MAD relaxed first."], "structure_relaxed_by_PET_MAD": {"cell_angstrom": [[6.927, 0.0, 0.0], [3.039, 20.009, 0.0], [0.0, 0.0, 29.461]], "elements": ["O", "O", "O", "O", "O", "O", "O", "O", "O", "O", "O", "O", "Ta", "Ta", "Ta", "Y", "Y", "Y", "Y", "Y", "Y", "Ta", "Ta", "Ta", "O", "O", "O", "O", "O", "O", "O", "O", "O", "O", "O", "O", "O", "O", "O", "O", "O", "O", "O", "O", "O", "O", "O", "O", "Ta", "Ta", "Ta", "Y", "Y", "Y", "Y", "Y", "Y", "Ta", "Ta", "Ta", "O", "O", "O", "O", "O", "O", "O", "O", "O", "O", "O", "O", "O", "O", "O", "O", "O", "O", "O", "O", "O", "O", "O", "O", "Ta", "Ta", "Ta", "Y", "Y", "Y", "Y", "Y", "Y", "Ta", "Ta", "Ta", "O", "O", "O", "O", "O", "O", "O", "O", "O", "O", "O", "O", "Zn", "Zn", "Zn", "Zn", "Zn", "Zn", "Zn", "Zn", "Zn", "Zn", "Zn", "Zn", "Zn", "Zn", "Zn", "Zn", "Zn", "Zn", "Zn", "Zn", "Zn", "Zn", "Zn", "Zn", "Zn", "Zn", "Zn", "Zn", "Zn", "Zn", "Zn", "Zn", "Zn", "Zn", "Zn", "Zn", "Zn", "Zn", "Zn", "Zn", "Zn", "Zn", "Zn", "Zn", "Zn", "Zn", "Zn", "Zn", "Zn", "Zn", "Zn", "Zn", "Zn", "Zn", "Zn", "Zn", "Zn", "Zn", "Zn", "Zn", "Zn", "Zn", "Zn", "Zn", "Zn", "Zn", "Zn", "Zn", "Zn", "Zn", "Zn", "Zn", "Zn", "Zn", "Zn", "Zn", "Zn", "Zn", "Zn", "Zn", "Zn", "Zn", "Zn", "Zn", "Zn", "Zn", "Zn", "Zn", "Zn", "Zn", "Zn", "Zn"], "positions_angstrom": [[5.484, 6.025, 5.5], [8.806, 12.694, 5.5], [5.201, 19.364, 5.5], [2.38, 6.428, 5.918], [5.703, 13.097, 5.918], [9.025, 19.767, 5.918], [4.481, 2.156, 5.817], [7.803, 8.826, 5.817], [4.198, 15.495, 5.817], [7.283, 2.596, 6.27], [3.678, 9.265, 6.27], [7.0, 15.935, 6.27], [4.143, 5.379, 6.612], [7.465, 12.049, 6.612], [3.86, 18.719, 6.612], [2.456, 1.751, 6.638], [5.778, 8.42, 6.638], [9.1, 15.09, 6.638], [7.542, 4.918, 6.705], [3.937, 11.588, 6.705], [7.259, 18.258, 6.705], [5.84, 1.455, 6.784], [2.235, 8.125, 6.784], [5.557, 14.794, 6.784], [2.725, 4.014, 6.606], [6.047, 10.684, 6.606], [9.369, 17.353, 6.606], [5.454, 4.443, 7.593], [1.849, 11.113, 7.593], [5.171, 17.782, 7.593], [0.782, 0.296, 7.666], [4.104, 6.965, 7.666], [7.426, 13.635, 7.666], [4.092, 0.344, 7.735], [7.414, 7.014, 7.735], [3.809, 13.684, 7.735], [5.765, 1.886, 8.756], [2.16, 8.555, 8.756], [5.482, 15.225, 8.756], [2.425, 2.093, 8.892], [5.747, 8.762, 8.892], [9.069, 15.432, 8.892], [0.94, 4.472, 8.924], [4.262, 11.142, 8.924], [7.584, 17.812, 8.924], [3.652, 4.917, 9.601], [6.974, 11.587, 9.601], [3.369, 18.257, 9.601], [4.082, 0.858, 9.661], [7.404, 7.528, 9.661], [3.799, 14.197, 9.661], [5.743, 4.022, 9.783], [2.138, 10.692, 9.783], [5.46, 17.361, 9.783], [0.618, 0.554, 9.878], [3.94, 7.224, 9.878], [7.263, 13.893, 9.878], [2.281, 3.721, 10.007], [5.598, 10.398, 10.01], [8.923, 17.064, 10.005], [6.049, 6.339, 10.173], [2.448, 12.994, 10.147], [5.77, 19.67, 10.167], [5.43, 0.116, 10.754], [1.822, 6.79, 10.757], [5.149, 13.456, 10.753], [3.941, 2.486, 10.775], [7.262, 9.164, 10.786], [3.651, 15.819, 10.784], [0.61, 2.68, 10.928], [3.909, 9.353, 10.936], [7.241, 16.027, 10.923], [2.282, 4.228, 11.958], [5.57, 10.905, 11.969], [8.919, 17.564, 11.958], [5.602, 4.263, 12.002], [2.003, 10.968, 12.065], [5.299, 17.611, 12.015], [0.888, 0.127, 12.119], [4.192, 6.767, 12.148], [7.544, 13.48, 12.101], [3.626, 0.549, 13.017], [6.94, 7.224, 13.018], [3.349, 13.872, 13.038], [0.522, 3.106, 12.883], [3.816, 9.78, 12.891], [7.16, 16.457, 12.878], [2.089, 6.324, 12.955], [5.452, 13.019, 12.968], [8.757, 19.671, 12.957], [3.905, 2.803, 13.029], [7.199, 9.462, 13.033], [3.614, 16.149, 13.029], [5.568, 5.855, 13.021], [1.927, 12.582, 13.061], [5.278, 19.218, 13.017], [6.006, 1.968, 13.384], [2.379, 8.639, 13.384], [5.715, 15.315, 13.375], [1.875, 2.394, 13.863], [5.172, 9.052, 13.849], [8.51, 15.718, 13.848], [7.327, 4.825, 13.748], [3.695, 11.459, 13.883], [7.031, 18.161, 13.755], [4.335, 5.089, 14.237], [7.489, 11.978, 14.232], [3.961, 18.526, 14.204], [3.926, 2.06, 16.836], [1.352, 1.168, 16.842], [5.776, 0.278, 16.849], [4.562, 4.673, 16.271], [2.071, 3.784, 16.892], [6.416, 2.959, 16.892], [5.294, 7.25, 16.912], [2.742, 6.401, 16.898], [7.124, 5.516, 16.811], [5.977, 9.952, 16.863], [3.464, 9.002, 16.851], [7.819, 8.155, 16.777], [6.782, 12.44, 16.218], [4.083, 11.549, 16.071], [8.574, 10.743, 16.971], [7.413, 15.044, 16.8], [4.9, 14.151, 16.633], [2.375, 13.32, 16.93], [8.121, 17.695, 16.824], [5.565, 16.84, 16.903], [3.066, 15.967, 16.843], [6.238, 19.442, 16.932], [3.732, 18.573, 16.256], [5.01, 3.24, 19.266], [2.485, 2.366, 19.225], [6.856, 1.479, 19.218], [5.702, 5.823, 19.253], [3.184, 4.976, 19.217], [7.547, 4.098, 19.246], [6.408, 8.46, 19.224], [3.863, 7.575, 19.26], [1.315, 6.713, 19.233], [7.086, 11.077, 19.194], [4.571, 10.218, 19.219], [2.031, 9.331, 19.253], [7.784, 13.645, 19.239], [5.255, 12.787, 19.204], [2.732, 11.932, 19.26], [8.518, 16.272, 19.206], [5.956, 15.374, 19.184], [3.434, 14.519, 19.186], [9.216, 18.882, 19.244], [6.659, 18.001, 19.247], [4.115, 17.144, 19.241], [4.321, 0.614, 19.219], [4.798, 19.737, 19.268], [3.897, 2.026, 21.591], [1.355, 1.156, 21.591], [5.741, 0.286, 21.591], [4.594, 4.636, 21.591], [2.053, 3.766, 21.591], [6.438, 2.896, 21.591], [5.292, 7.246, 21.591], [2.75, 6.376, 21.591], [7.136, 5.506, 21.591], [5.99, 9.856, 21.591], [3.448, 8.986, 21.591], [7.834, 8.116, 21.591], [6.687, 12.466, 21.591], [4.146, 11.596, 21.591], [8.531, 10.726, 21.591], [7.385, 15.076, 21.591], [4.843, 14.206, 21.591], [2.302, 13.336, 21.591], [8.082, 17.685, 21.591], [5.541, 16.816, 21.591], [2.999, 15.946, 21.591], [6.238, 19.425, 21.591], [3.697, 18.555, 21.591], [4.976, 3.186, 23.961], [2.435, 2.316, 23.961], [6.82, 1.446, 23.961], [5.674, 5.796, 23.961], [3.132, 4.926, 23.961], [7.518, 4.056, 23.961], [6.372, 8.406, 23.961], [3.83, 7.536, 23.961], [1.288, 6.666, 23.961], [7.069, 11.016, 23.961], [4.528, 10.146, 23.961], [1.986, 9.276, 23.961], [7.767, 13.626, 23.961], [5.225, 12.756, 23.961], [2.684, 11.886, 23.961], [8.464, 16.235, 23.961], [5.923, 15.366, 23.961], [3.381, 14.496, 23.961], [9.162, 18.845, 23.961], [6.62, 17.975, 23.961], [4.079, 17.105, 23.961], [4.279, 0.576, 23.961], [4.776, 19.715, 23.961]]}, "structure_relaxed_by_DFT": {"cell_angstrom": [[6.927, 0.0, 0.0], [3.039, 20.009, 0.0], [0.0, 0.0, 29.461]], "elements": ["O", "O", "O", "O", "O", "O", "O", "O", "O", "O", "O", "O", "Ta", "Ta", "Ta", "Y", "Y", "Y", "Y", "Y", "Y", "Ta", "Ta", "Ta", "O", "O", "O", "O", "O", "O", "O", "O", "O", "O", "O", "O", "O", "O", "O", "O", "O", "O", "O", "O", "O", "O", "O", "O", "Ta", "Ta", "Ta", "Y", "Y", "Y", "Y", "Y", "Y", "Ta", "Ta", "Ta", "O", "O", "O", "O", "O", "O", "O", "O", "O", "O", "O", "O", "O", "O", "O", "O", "O", "O", "O", "O", "O", "O", "O", "O", "Ta", "Ta", "Ta", "Y", "Y", "Y", "Y", "Y", "Y", "Ta", "Ta", "Ta", "O", "O", "O", "O", "O", "O", "O", "O", "O", "O", "O", "O", "Zn", "Zn", "Zn", "Zn", "Zn", "Zn", "Zn", "Zn", "Zn", "Zn", "Zn", "Zn", "Zn", "Zn", "Zn", "Zn", "Zn", "Zn", "Zn", "Zn", "Zn", "Zn", "Zn", "Zn", "Zn", "Zn", "Zn", "Zn", "Zn", "Zn", "Zn", "Zn", "Zn", "Zn", "Zn", "Zn", "Zn", "Zn", "Zn", "Zn", "Zn", "Zn", "Zn", "Zn", "Zn", "Zn", "Zn", "Zn", "Zn", "Zn", "Zn", "Zn", "Zn", "Zn", "Zn", "Zn", "Zn", "Zn", "Zn", "Zn", "Zn", "Zn", "Zn", "Zn", "Zn", "Zn", "Zn", "Zn", "Zn", "Zn", "Zn", "Zn", "Zn", "Zn", "Zn", "Zn", "Zn", "Zn", "Zn", "Zn", "Zn", "Zn", "Zn", "Zn", "Zn", "Zn", "Zn", "Zn", "Zn", "Zn", "Zn", "Zn"], "positions_angstrom": [[5.484, 6.025, 5.5], [8.806, 12.694, 5.5], [5.201, 19.364, 5.5], [2.38, 6.428, 5.918], [5.703, 13.097, 5.918], [9.025, 19.767, 5.918], [4.481, 2.156, 5.817], [7.803, 8.826, 5.817], [4.198, 15.495, 5.817], [7.283, 2.596, 6.27], [3.678, 9.265, 6.27], [7.0, 15.935, 6.27], [4.143, 5.379, 6.612], [7.465, 12.049, 6.612], [3.86, 18.719, 6.612], [2.456, 1.751, 6.638], [5.778, 8.42, 6.638], [9.1, 15.09, 6.638], [7.542, 4.918, 6.705], [3.937, 11.588, 6.705], [7.259, 18.258, 6.705], [5.84, 1.455, 6.784], [2.235, 8.125, 6.784], [5.557, 14.794, 6.784], [2.725, 4.014, 6.606], [6.047, 10.684, 6.606], [9.369, 17.353, 6.606], [5.454, 4.443, 7.593], [1.849, 11.113, 7.593], [5.171, 17.782, 7.593], [0.782, 0.296, 7.666], [4.104, 6.965, 7.666], [7.426, 13.635, 7.666], [4.092, 0.344, 7.735], [7.414, 7.014, 7.735], [3.809, 13.684, 7.735], [5.765, 1.886, 8.756], [2.16, 8.555, 8.756], [5.482, 15.225, 8.756], [2.425, 2.093, 8.892], [5.747, 8.762, 8.892], [9.069, 15.432, 8.892], [0.94, 4.472, 8.924], [4.262, 11.142, 8.924], [7.584, 17.812, 8.924], [3.652, 4.917, 9.601], [6.974, 11.587, 9.601], [3.369, 18.257, 9.601], [4.082, 0.858, 9.661], [7.404, 7.528, 9.661], [3.799, 14.197, 9.661], [5.743, 4.022, 9.783], [2.138, 10.692, 9.783], [5.46, 17.361, 9.783], [0.618, 0.554, 9.878], [3.94, 7.224, 9.878], [7.263, 13.893, 9.878], [2.28, 3.718, 10.023], [5.599, 10.391, 10.023], [8.923, 17.058, 10.021], [6.042, 6.333, 10.12], [2.442, 12.993, 10.099], [5.762, 19.667, 10.11], [5.43, 0.109, 10.733], [1.822, 6.781, 10.734], [5.148, 13.45, 10.732], [3.935, 2.491, 10.773], [7.255, 9.163, 10.778], [3.645, 15.825, 10.779], [0.599, 2.677, 10.894], [3.903, 9.349, 10.897], [7.228, 16.026, 10.89], [2.256, 4.231, 11.942], [5.554, 10.905, 11.94], [8.892, 17.566, 11.94], [5.618, 4.288, 11.981], [1.996, 10.983, 12.021], [5.306, 17.638, 11.995], [0.898, 0.116, 12.094], [4.202, 6.757, 12.113], [7.553, 13.47, 12.08], [3.628, 0.539, 12.992], [6.949, 7.216, 12.995], [3.34, 13.872, 13.015], [0.511, 3.109, 12.852], [3.813, 9.785, 12.857], [7.142, 16.455, 12.848], [2.108, 6.325, 12.992], [5.457, 13.002, 12.983], [8.768, 19.66, 12.988], [3.905, 2.819, 13.058], [7.205, 9.49, 13.064], [3.604, 16.157, 13.061], [5.559, 5.858, 13.042], [1.92, 12.56, 13.077], [5.265, 19.214, 13.05], [5.997, 1.97, 13.336], [2.375, 8.641, 13.335], [5.698, 15.311, 13.324], [1.857, 2.358, 13.805], [5.164, 9.026, 13.794], [8.482, 15.691, 13.801], [7.304, 4.805, 13.75], [3.682, 11.455, 13.816], [7.007, 18.14, 13.749], [4.23, 5.046, 14.144], [7.401, 11.873, 14.124], [3.848, 18.466, 14.113], [3.913, 2.036, 16.673], [1.357, 1.15, 16.599], [5.768, 0.273, 16.679], [4.542, 4.631, 16.253], [2.046, 3.752, 16.677], [6.423, 2.914, 16.678], [5.292, 7.226, 16.672], [2.73, 6.38, 16.725], [7.115, 5.484, 16.535], [5.98, 9.863, 16.659], [3.459, 8.97, 16.662], [7.82, 8.106, 16.613], [6.73, 12.417, 16.265], [4.115, 11.554, 16.24], [8.555, 10.692, 16.729], [7.418, 15.049, 16.575], [4.887, 14.17, 16.548], [2.344, 13.328, 16.695], [8.101, 17.672, 16.644], [5.571, 16.805, 16.71], [3.042, 15.95, 16.691], [6.245, 19.433, 16.664], [3.704, 18.53, 16.217], [4.989, 3.202, 19.016], [2.444, 2.318, 18.99], [6.833, 1.448, 18.983], [5.675, 5.786, 18.996], [3.155, 4.928, 18.968], [7.521, 4.067, 18.998], [6.375, 8.41, 18.978], [3.838, 7.535, 19.01], [1.278, 6.66, 19.006], [7.074, 11.041, 18.961], [4.546, 10.167, 19.003], [1.997, 9.28, 19.014], [7.766, 13.611, 18.982], [5.238, 12.75, 18.981], [2.714, 11.892, 18.988], [8.486, 16.233, 18.996], [5.938, 15.348, 18.97], [3.406, 14.487, 18.978], [9.189, 18.844, 18.996], [6.636, 17.98, 18.994], [4.1, 17.12, 18.995], [4.29, 0.576, 18.986], [4.773, 19.709, 19.001], [3.911, 2.024, 21.288], [1.37, 1.154, 21.288], [5.755, 0.284, 21.288], [4.609, 4.634, 21.288], [2.067, 3.764, 21.288], [6.453, 2.894, 21.288], [5.306, 7.244, 21.288], [2.765, 6.374, 21.288], [7.15, 5.504, 21.288], [6.004, 9.854, 21.288], [3.462, 8.984, 21.288], [7.848, 8.114, 21.288], [6.702, 12.464, 21.288], [4.16, 11.594, 21.288], [8.546, 10.724, 21.288], [7.399, 15.074, 21.288], [4.858, 14.204, 21.288], [2.316, 13.334, 21.288], [8.097, 17.683, 21.288], [5.555, 16.814, 21.288], [3.014, 15.944, 21.288], [6.253, 19.423, 21.288], [3.711, 18.553, 21.288], [4.991, 3.184, 23.659], [2.449, 2.314, 23.659], [6.835, 1.444, 23.659], [5.689, 5.794, 23.659], [3.147, 4.924, 23.659], [7.533, 4.054, 23.659], [6.386, 8.404, 23.659], [3.845, 7.534, 23.659], [1.303, 6.664, 23.659], [7.084, 11.014, 23.659], [4.542, 10.144, 23.659], [2.001, 9.274, 23.659], [7.782, 13.624, 23.659], [5.24, 12.754, 23.659], [2.698, 11.884, 23.659], [8.479, 16.234, 23.659], [5.938, 15.364, 23.659], [3.396, 14.494, 23.659], [9.177, 18.843, 23.659], [6.635, 17.973, 23.659], [4.093, 17.103, 23.659], [4.293, 0.574, 23.659], [4.791, 19.713, 23.659]]}, "run_times": ["search of a film's placings with PET-MAD (200 atoms): 294 s on 16 vCPUs (AMD EPYC).", "r²SCAN+rVV10 relaxation of a slab (200 atoms): 743 s on 60 vCPUs (AMD EPYC).", "r²SCAN+rVV10 relaxation of a slab, 4 runs (92 to 108 atoms): 96 to 368 s each on 16 vCPUs (AMD EPYC).", "r²SCAN+rVV10 levels of a slab (200 atoms): 169 s on 60 vCPUs (AMD EPYC)."]}